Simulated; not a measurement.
{"formula": "Mg6Pd10Ag", "space_group": "P-31m", "property": "relaxed structure and formation energy", "method": {"name": "r²SCAN", "program": "dft", "known_error": "On alloys and other crystals with few anions or none in our tests, it missed measured formation enthalpies by 0.05 eV per atom and volumes by 1.5% on average. Its competing phases and elements may have used any of our builds. Put on one zero, their energies agreed within 0.13 meV per atom in nine of ten, but about one magnetic run in fifty ended in another state."}, "notes": ["A learned potential took the relaxation's first steps, and DFT finished it. No distortion of lower symmetry was looked for, except any that an order of spins or orbitals brings, so the crystal may be unstable against one.", "The hull is built from a list of measured and predicted phases of these elements, in the same method. Most of those were relaxed by a learned potential and then loosely by DFT, which in a few left the potential's cell as it was.", "In our tests the cohesive energies of 22 transition metals missed by 0.4 eV per atom on average, and a compound carries its elements' errors in proportion.", "The states at the Fermi level are averaged over about 0.1 eV.", "A label such as Pd1 counts that element's sites, in the structure's order.", "The formation energy is relative to hcp Mg, fcc Pd (ferromagnetic in r²SCAN, unlike the real metal; the moments lower that metal by about 10 meV per Pd atom) and fcc Ag.", "Our list of phases has no other structure of this formula, so none was compared."], "values": {"formation_energy_eV_per_atom": -0.511, "energy_above_hull_meV_per_atom": 81, "cohesive_energy_eV_per_atom": 3.7, "band_gap_eV": 0.0, "states_at_fermi_level_per_eV_per_atom": 0.26, "unenhanced_sommerfeld_coefficient_mJ_per_K2_per_mol_of_atoms": 0.61, "density_g_per_cm3": 8.12, "volume_Å3_per_atom": 15.86, "magnetic_order": "none", "dimensions_of_bonding": 3, "is_polar": false, "nearest_neighbours_Å": {"Mg–Pd": 2.61, "Pd–Pd": 2.71, "Pd–Ag": 2.83}, "neighbours": {"Mg": "9 Pd at 2.61 to 2.91 Å, 1 Ag at 2.96 Å and 1 Mg at 3.02 Å", "Pd1": "6 Mg at 2.66 Å and 8 Pd (2 at 2.71 and 6 at 3.17 Å)", "Pd2": "8 Pd (2 at 2.71 and 6 at 2.85 Å) and 6 Mg at 2.91 Å", "Pd3": "5 Mg at 2.61 to 2.85 Å, 1 Ag at 2.83 Å and 6 Pd (2 at 2.85, 2 at 3.02 and 2 at 3.17 Å)", "Ag": "6 Pd at 2.83 Å and 6 Mg at 2.96 Å"}, "lowest_mixture_of_other_formulas": [{"formula": "Mg3Pd5", "space_group": "Pbam", "share_of_atoms": 0.627, "formation_energy_eV_per_atom": -0.628, "structure_is_from": "the Materials Project"}, {"formula": "Mg2Pd3", "space_group": "C2/m", "share_of_atoms": 0.294, "formation_energy_eV_per_atom": -0.652, "structure_is_by_analogy": true}, {"formula": "PdAg3", "space_group": "P4/mmm", "share_of_atoms": 0.078, "formation_energy_eV_per_atom": -0.075, "structure_is_by_analogy": true}], "energy_above_that_mixture_meV_per_atom": 81}, "structure": {"cell": {"a": 7.583, "c": 5.415}, "sites": [["Mg", "6k", 0.3631, 0, 0.2029], ["Pd", "2c", "1/3", "2/3", 0], ["Pd", "2d", "1/3", "2/3", 0.5], ["Pd", "6k", 0.298, 0, 0.6848], ["Ag", "1a", 0, 0, 0]], "relaxed_in": "r²SCAN", "before_relaxation": {"source": "a calculated one from the Alexandria database", "space_group": "P-31m", "cell": {"a": 7.678, "c": 5.444}, "sites": [["Mg", "6k", 0.3627, 0, 0.2055], ["Pd", "2c", "1/3", "2/3", 0], ["Pd", "2d", "1/3", "2/3", 0.5], ["Pd", "6k", 0.2996, 0, 0.6881], ["Ag", "1a", 0, 0, 0]]}}, "notes_on_the_results": {"notes": ["No lower state came from starting with parallel spins."]}, "run_times": {"relaxation_and_ground_state": ["The learned potential PET-MAD, first guess at the structure, which DFT may not use (17 atoms): 13 s on 4 vCPUs (Intel Xeon).", "r²SCAN single point, 2 runs (17 atoms): 18 s (175 k-points, light settings) and 28 s (45 k-points, spin-polarised) on 4 vCPUs (Intel Xeon).", "r²SCAN single point, 3 runs (17 atoms): from 14 s (324 k-points) to 17 s (175 k-points, spin-polarised, light settings) on 16 vCPUs (Intel Xeon), summing to 46 s.", "r²SCAN relaxation, 2 runs (17 atoms): 15 s (324 k-points, 4 steps) and 17 s (175 k-points, 7 steps) on 16 vCPUs (Intel Xeon).", "r²SCAN single point with band energies (17 atoms, 162 k-points, bands at 95 k-points): 18 s on 16 vCPUs (Intel Xeon).", "Together these used 30 vCPU-minutes."]}}